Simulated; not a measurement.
{"step": "Mo(CH2CHCH2)Cp(CO)2* + H* → MoCp(CO)2* + CH3CHCH2*", "covered_by": "H*, 18 in the cell, or 10.8 a nm²", "abbreviations": {"Cp": "cyclopentadienyl, C5H5"}, "face": "Mo(321)", "about": "Part of a network of reactions for the thermal atomic layer deposition of Mo on itself. The slab was cut from the crystal at rev-vdW-DF2's lattice (a = 3.149 Å), and is 8.2 Å thick, with its lowest 45% of atoms held. It has narrow (110) terraces, between close-packed steps. In rev-vdW-DF2's tests of this slab with Cl, CO and an adatom, a finer k-mesh than the energies' moved an energy of adsorption by up to 0.02 eV (0.9%), a wider cell (where the site was the same) by 0.010 eV (0.5%), and more held layers by 0.007 eV (0.4%), where the percentages are of those energies' mean size.", "method": "Plane-wave PAW DFT in our DFT code. rev-vdW-DF2 made the structures and vibrations, from starts that learned potentials proposed, and r²SCAN+rVV10, optB88-vdW and RPBE are single points on those structures. optB88-vdW is close kin to rev-vdW-DF2, so their agreement shows little. RPBE has no dispersion, so it binds large fragments too weakly, to the slab and to each other. A star marks what is adsorbed. Energies are electronic, with no zero-point energy unless they say so. PET-MAD ran with D3 dispersion. The slab is Mo99, with its lowest 45 atoms held, in a cell of 1.67 nm² by 25 Å, with a dipole correction. Its k-mesh is 2×2 shifted for structures and 2×2 shifted for energies, which are extrapolated from a Gaussian smearing of 0.2 eV. Each energy had a search for lower electronic states. rev-vdW-DF2's also tested for a magnet, and the other methods have spin only where it found one. In a bond or a structure the slab's atoms are marked (s) and the layer's (l), and z is from the slab's highest atom under the layer alone. Atoms count as bonded within 1.22 times the sum of their covalent radii plus 0.1 Å, and hollows of different stacking aren't told apart. Wavenumbers are with the slab held still, so by the reduced mass the stretch of a bond to one of its atoms is too low, by up to about half where that atom is much the lighter. The layer is held still too, so the stretch of a heavy atom's bond to one of its light atoms can be several times too low. The layer's copies are spectators, and whatever the equation names is added to them. Every structure has that same count, which stay whole on the slab but are arranged anew, and its energy is taken against the layer alone, as its own search arranged it, which needn't be the lowest way. What is added can squeeze the spectators into the rest of a small cell, which can cost more than on a wide face at this coverage. Only a metal atom that is added, bare or in a complex, may bond to spectators, and not if one of its ligands is their like. Any other bond to one counts as another species, and so as another step. Whether such a layer would form, or last at a process's temperature, isn't tested here. Each reactant and product is at its lowest found, in a cell of its own with the whole layer. But Mo(CH2CHCH2)Cp(CO)2* was sought by landing the free molecule, so a lower form may lie behind a barrier. A path may pass through such a form, and the values still count from the given one.", "the_layer_alone_in_rev-vdW-DF2": {"copies_by_their_bonds": {"H to 2 Mo": 9, "H to 3 Mo": 9}}, "search": "The learned potential PET-MAD began 32 scans, tried tops in 80 further arrangements of the spectators, and refined the lowest. A further search put DFT's top on the clean face among the spectators. DFT tried only the lowest few paths, and a lower one may exist. Moves between sites, of the spectators too, are taken to be faster than the step.", "known_errors": ["Against 15 barriers of small molecules on Ru, Rh, Ir and NiAl, derived from measurements (three are those of functionals that match molecular beams, one of them RPBE), the mean absolute error was 0.41 eV (46% of the mean size) in rev-vdW-DF2, 0.50 (55%) in r²SCAN+rVV10, 0.35 (39%) in optB88-vdW and 0.16 (18%) in RPBE. On average rev-vdW-DF2 put the 7 from the gas 0.56 eV (77%) too low, the 5 splittings on the surface 0.29 eV (31%) too low and the 3 recombinations 0.28 eV (22%) too high. In rev-vdW-DF2, 29 differences between them of over 0.2 eV (0.87 on average) were 58% off, and 86% had the right sign. So rev-vdW-DF2 missed our pass mark (0.2 eV and 25%, with differences under 50% off and 85% right in sign). RPBE met it. Trends between faces are barely tested. No measured case had a halogen, a precursor or a large ligand, or was on Mo or a silicide.", "In all 26 whole reactions that were checked against tabulated enthalpies (of metal halides, carbonyls and RuO₄), all four methods put the way from the gaseous precursor to the film too far uphill, by a mean 1.6 to 1.9 eV a molecule (47% to 57% of the mean size). Their spread doesn't show this error, and how it's shared among the steps is unknown.", "That check is of clean faces. Among spectators only two values were checked, water's binding among O on Ru and CO's barrier to burning among O on Rh (with 0.44 of a layer, against the measured 0.5), and the mean absolute error was 0.18 eV (20% of the mean size) in rev-vdW-DF2, 0.33 (37%) in r²SCAN+rVV10, 0.18 (21%) in optB88-vdW and 0.27 (30%) in RPBE. These are too few for a pass.", "A lower arrangement may exist. A fragment that is no step's reactant has seldom had such a start.", "Of 161 random states and tops on covered faces, a search twice as long from another seed found one lower by over 0.1 eV for 29 (18%), by 1.12 eV at most, and only a higher one for 25. It found one for 1 of the 2 that had none.", "In 14 random cases with no spin in the narrower cells, VASP's r²SCAN+rVV10 gave the saddles' heights over their two ends within 0.008 eV of this program's on average (1.0% of their mean size), and 0.04 eV at worst."], "outcome": "The top is a saddle that was converged on DFT's forces, with a negative curvature along its mode. DFT relaxations from its two sides gave the structures before and after it. Those could stop at 0.05 eV/Å, so either may be a shelf and no true minimum. The Mo–C distance is already 2.99 Å in the minimum before this saddle, which is past what counts as a bond. DFT also followed that first stretch, and its top lies 0.56 eV lower in rev-vdW-DF2.", "top_above_the_reactants_eV": {"covered": {"r²SCAN+rVV10": 1.05, "optB88-vdW": 0.53, "RPBE": -0.07}, "clean": {"rev-vdW-DF2": 1.42, "r²SCAN+rVV10": 1.56, "optB88-vdW": 1.22, "RPBE": 0.94}}, "rise_of_the_top_from_the_clean_face_eV": {"rev-vdW-DF2": 2.51, "r²SCAN+rVV10": 2.67, "optB88-vdW": 2.61, "RPBE": 2.52, "range": "0.16 eV, 6% of their mean size (0.16 eV without RPBE)", "signs": "agree"}, "rates": {"about": "By transition-state theory, at kT/h over the highest in free energy of the top and the two sides, with no tunnelling, diffusion or count of equivalent paths. Where two fragments meet, a constant is per site, and is to be multiplied by both coverages. The adsorbate's atoms vibrate harmonically on a rigid slab, with imaginary modes and those under 50 cm⁻¹ raised to that, which understates the entropy of what is loosely bound. They leave out the layer's own vibrations and the entropy of its arrangements. The products apart have no energy here, so no rise to them is counted.", "°C": [200, 300, 400], "forward": {"rev-vdW-DF2_zero_point_change_to_the_top_eV": 0.11, "rev-vdW-DF2_prefactor_over_the_top_at_300_°C_per_s": "9.3e+13", "log10_rate_constant_per_s": {"rev-vdW-DF2": [2.8, 4.8, 6.2], "r²SCAN+rVV10": [1.6, 3.8, 5.3], "optB88-vdW": [7.1, 8.3, 9.2], "RPBE": [13.0, 13.1, 13.1], "range": [11.4, 9.3, 7.8], "range_without_RPBE": [5.5, 4.5, 3.9]}}}, "in_rev-vdW-DF2": {"apart": {"Mo(CH2CHCH2)Cp(CO)2*": "Mo to 6 Mo; C to 3 Mo (×3); H to 1 Mo (×3); C to 1 Mo (×5); C to 2 Mo (×2); O to 1 Mo (×2)", "H*": "H to 2 Mo"}, "along_the_path": {"before": {"eV_against_the_top_on_the_structures_mesh": -0.56, "parting_Mo1–C5_Å": 2.99, "forming_C2–H24_Å": 2.42, "bonded": "Mo to 3 Mo; C to 2 Mo (×2); C to 1 Mo; C to 4 Mo; O to 2 Mo (×2); C to 3 Mo; H to 3 Mo; Mo to a spectator's H"}, "top": {"eV_against_the_top_on_the_structures_mesh": 0.0, "parting_Mo1–C5_Å": 3.42, "forming_C2–H24_Å": 1.5, "bonded": "Mo to 3 Mo; C to 1 Mo (×2); C to 2 Mo; C to 4 Mo; O to 2 Mo (×2); C to 3 Mo; H to 2 Mo; Mo to a spectator's H"}, "after": {"eV_against_the_top_on_the_structures_mesh": -0.55, "parting_Mo1–C5_Å": 3.96, "forming_C2–H24_Å": 1.1, "bonded": "Mo to 3 Mo; C to 1 Mo; C to 2 Mo; C to 4 Mo; O to 2 Mo (×2); C to 3 Mo; Mo to a spectator's H"}}, "at_the_top": {"bonds_to_the_slab_Å": {"Mo1–Mo(s)": [2.91, 2.94, 2.99], "C2–Mo(s)": [2.41], "C5–Mo(s)": [2.14], "C7–Mo(s)": [2.39, 2.44], "C20–Mo(s)": [2.11, 2.5, 2.68, 2.69], "O21–Mo(s)": [2.26, 2.26], "C22–Mo(s)": [2.12, 2.15, 2.28], "O23–Mo(s)": [2.08, 2.24], "H24–Mo(s)": [1.92, 2.15]}, "own_bonds_Å": {"C2–C5": 1.44, "C5–C7": 1.45, "Mo1–C10": 2.36, "Mo1–C12": 2.36, "C10–C12": 1.43, "Mo1–C14": 2.35, "C12–C14": 1.42, "Mo1–C16": 2.31, "C14–C16": 1.43, "Mo1–C18": 2.34, "C10–C18": 1.42, "C16–C18": 1.42, "Mo1–C20": 1.99, "C20–O21": 1.31, "Mo1–C22": 2.02, "C22–O23": 1.36}, "bader_charge_e": -2.14, "bader_charges_e": {"Mo1": 1.19, "C2": -0.14, "C5": -0.19, "C7": -0.3, "C10": -0.13, "C12": -0.14, "C14": -0.11, "C16": -0.12, "C18": -0.1, "C20": -0.04, "O21": -1.12, "C22": -0.28, "O23": -1.03}, "work_function_eV": {"the_layer_alone": 5.09, "with_it": 4.11}, "wavenumbers_cm-1": "900i 50 63 78 97 128 136 142 146 168 201 226 312 320 333 342 345 361 377 394 406 449 469 516 530 572 586 596 626 632 696 743 795 818 822 831 835 885 893 915 924 941 991 1006 1040 1043 1053 1057 1074 1112 1141 1183 1220 1246 1321 1349 1357 1378 1394 1412 1417 1419 2855 2941 2966 3024 3041 3137 3142 3151 3160 3165", "to_the_nearest_spectators_Å": ["Mo1–H(l) 2.01", "H9–H(l) 2.34", "H4–H(l) 2.45"], "structure_Å": "Mo1 0.00 0.00 1.83; C2 2.23 -3.79 2.30; H3 2.98 -4.31 2.90; H4 1.20 -4.08 2.56; C5 2.43 -2.40 1.98; H6 1.55 -1.75 1.85; C7 3.77 -1.82 1.89; H8 4.51 -2.23 2.59; H9 3.76 -0.72 1.85; C10 1.09 -0.37 3.89; H11 2.10 -0.75 3.95; C12 -0.11 -1.15 3.88; H13 -0.16 -2.24 3.93; C14 -1.21 -0.26 3.82; H15 -2.26 -0.54 3.79; C16 -0.70 1.07 3.75; H17 -1.30 1.98 3.68; C18 0.72 1.00 3.81; H19 1.40 1.85 3.78; C20 1.27 1.32 1.05; O21 2.27 2.11 1.36; C22 -1.86 0.47 1.19; O23 -2.64 1.48 1.66; H24 2.36 -4.70 1.12; Mo(s) 0.83 0.63 -0.89; Mo(s) -1.60 -0.69 -0.60; Mo(s) -1.11 2.17 0.18; Mo(s) 3.03 -3.23 0.10; Mo(s) 5.31 -1.86 0.00; Mo(s) 3.18 2.04 -0.70; Mo(s) 1.21 3.59 0.01; Mo(s) -3.78 0.87 0.03; Mo(s) 0.57 -4.61 -0.07; H(l) -0.10 -1.38 0.38; H(l) 3.69 0.13 -0.32; H(l) -0.66 -5.05 1.30"}}, "notes": ["Some of the clean face's values are from a cell of another width.", "The two faces' tops are bound in unlike ways, so their difference includes a change of path.", "Where a top lies below the reactants or the products, the barrier is only the rise to the higher of those."], "doubts": ["Some of these results are doubtful; see the notes after them."], "notes_on_the_results": {"doubts": ["Mo(CH2CHCH2)Cp(CO)2* has a ring that lies on the surface, and holds its Mo by only one carbon, so it's well on the way to splitting.", "Mo(CH2CHCH2)Cp(CO)2* on the clean face has a ring that lies on the slab, and holds its Mo by only one carbon, so it's well on the way to splitting.", "In rev-vdW-DF2 1 of 5 starts of Mo(CH2CHCH2)Cp(CO)2* on the clean face didn't stay as they were. The lowest of those became MoCp(CO)2* + CH2CHCH2*, 0.60 eV above the given state, which may be short-lived.", "On the clean face, the new bond has already formed in the minimum before the top. DFT didn't follow the way there, so the barrier may be too low."]}, "run_times": ["a search for a fragment's layers with the learned potential PET-MAD (139 atoms): 1,909 s on 16 vCPUs (AMD EPYC).", "anneals by molecular dynamics, and relaxations with a learned potential, and not DFT (117 atoms): 124 s on one shared H100.", "relaxations with a learned potential, and not DFT (117 atoms): 2 s on one shared H100.", "rev-vdW-DF2 relaxation of a slab in our DFT code, 4 runs (117 atoms): 101 to 269 s each on 16 vCPUs (AMD EPYC, Intel Xeon).", "rev-vdW-DF2 single point on a slab in our DFT code, with a search for lower electronic states, 4 runs (117 to 141 atoms): 66 to 1,115 s each on 16 vCPUs (AMD EPYC, Intel Xeon).", "a search for a fragment's poses with the learned potential PET-MAD (122 atoms): 4,320 s on 16 vCPUs (Intel Xeon).", "a search for a step's saddles with the learned potential PET-MAD, 3 runs (123 to 141 atoms): 1,332 to 5,406 s each on 16 vCPUs (AMD EPYC, Intel Xeon).", "a search for a fragment's poses among spectators with the learned potential PET-MAD (140 atoms): 3,074 s on 16 vCPUs (Intel Xeon).", "rev-vdW-DF2 search for a saddle and its ends in our DFT code, with the learned potential PET-MAD choosing the steps, 2 runs (141 atoms): 4,224 to 7,601 s each on 16 vCPUs (AMD EPYC, Intel Xeon).", "r²SCAN+rVV10 single point on a slab in our DFT code, with a search for lower electronic states, 2 runs (117 to 141 atoms): 314 to 545 s each on 16 vCPUs (AMD EPYC).", "optB88-vdW single point on a slab in our DFT code, with a search for lower electronic states, 2 runs (117 to 141 atoms): 72 to 110 s each on 16 vCPUs (AMD EPYC, Intel Xeon).", "RPBE single point on a slab in our DFT code, with a search for lower electronic states, 2 runs (117 to 141 atoms): 67 to 104 s each on 16 vCPUs (AMD EPYC, Intel Xeon).", "rev-vdW-DF2 force constants of an adsorbate by finite differences in our DFT code, 4 runs (141 atoms): 1,760 to 2,988 s each on 16 vCPUs (Intel Xeon)."]}